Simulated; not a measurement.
{"formula": "Mg3BiSb", "space_group": "P3m1", "property": "lattice thermal conductivity", "of": {"temperature_K": 600}, "method": {"name": "the phonons' Boltzmann equation with three-phonon, four-phonon and isotope scattering, and wave-like tunnelling between branches, on forces from r²SCAN+rVV10", "program": "The DFT code, phono3py 4.13 and FourPhonon 1.3, with our own scripts for the force constants", "known_error": "In our tests near 300 K, some in PBEsol, crystals that were too anharmonic for this method or had imaginary modes came out at 0.3 to 4 times the measured value."}, "notes": ["Bi and Sb are ordered here on sites with like surroundings, over which a real sample may mix them at random. The conductivity is the ordered model's. Scattering by disorder is left out, so the disordered alloy's may be several times lower, above all where it mixes unlike masses.", "Wavevectors q are in the reciprocal axes of the conventional cell.", "The vibrations are calculated without spin–orbit coupling, which can shift them with such heavy atoms.", "The remaining notes are on the crystal's structure and ground state.", "The ground state's two gaps alone don't show whether spin–orbit coupling has inverted the bands.", "Without spin–orbit coupling, the gap in r²SCAN+rVV10 of a compound of Pb, Bi or Po can be far wider than the real one, as it is in PbTe and Bi₂Te₃.", "With spin–orbit coupling a gap in r²SCAN+rVV10 is usually too narrow, unless the bands are inverted, so it needn't be nearer the real one than the gap without."], "caution": "Some of these results are doubtful; see the notes after them.", "structure": {"cell": {"a": 4.599, "c": 7.295}, "sites": [["Mg", "1a", 0, 0, 0], ["Mg", "1b", "1/3", "2/3", 0.2624], ["Mg", "1c", "2/3", "1/3", 0.6403], ["Bi", "1a", 0, 0, 0.412], ["Sb", "1b", "1/3", "2/3", 0.8627]], "relaxed_in": "r²SCAN+rVV10", "starting_structure": "a calculated one from the Materials Project"}, "values": {"conductivity_W_per_m_K": null}, "ground_state": {"method": "r²SCAN+rVV10", "program": "dft", "energy_above_hull_meV_per_atom": 6, "magnetic_order": "none"}, "notes_on_the_results": {"notes": ["The conductivity isn't settled, since in displacements as large as thermal motion's at 600 K the cubic forces are 33.9% of the harmonic ones, and we trust force constants of the lattice at rest only up to 30%. The fitted force constants give no imaginary phonon.", "Its phonons' widths are on average 19.5% of their frequencies, counting none as over 100%, where we trust this perturbation theory only up to 8%. Without four-phonon scattering, whose calculated rates are unsure once they are so high, the mean width would be 12.3%. The solution itself came to 0.65 W/(m K), as a mean over directions. That and the figures below may be far off, and count as no values. In our tests, crystals that were too anharmonic mostly came out at 0.4 to 0.9 times their measured conductivities, but CuI at 4 times. The force constants were fitted to the forces in 166 randomly displaced supercells, with Born charges found by perturbation theory with r²SCAN.", "By direction, the solution came to 0.66 W/(m K) in the plane of a and b, and 0.63 along c.", "The heat capacity is 1.53 MJ/(m³ K). In displacements as large as classical thermal motion's, the cubic forces are 34% of the harmonic ones. The strongest bonds set that figure, which says little of a loosely held atom. Over all the modes, most of which carry little heat, the phonons' widths are on average 19.5% of their frequencies, and would be 12.3% without four-phonon scattering. Four-phonon collisions make 27% of the scattering of those that carry the heat.", "Half of the heat is carried by phonons below 40 cm⁻¹, and nine tenths below 155, in a spectrum that reaches 292. Half is carried by free paths of over 3.3 nm, in modes that hold 2.2% of the heat capacity. Half is carried by phonons that are faster than 1.8 km/s, and half by those that live longer than 2.0 ps. These medians follow whichever modes still carry the heat, so more scattering can raise them.", "By frequency, in steps of 25 cm⁻¹ from zero, the shares of the heat are 26, 39, 16, 8, 1, 1, 0, 1, 2 and 1%, with 5% above 250. By branch, counted from the lowest at each wavevector, the first 6 carry 22, 28, 25, 8, 5 and 2%, and the other 9 together 11%.", "These are the 8 modes with the largest shares of the heat on this mesh of 2,475 wavevectors, each with its number of equivalent wavevectors, its frequency, speed and lifetime, and their joint share: branch 3 at q = (0, 0, 1/11), ×2, 17 cm⁻¹, 4.0 km/s, 50 ps, 6.1%; branch 3 at q = (1/15, 0, 0), ×6, 21 cm⁻¹, 3.7 km/s, 9.4 ps, 4.0%; branch 2 at q = (1/15, 0, 1/11), ×6, 16 cm⁻¹, 2.2 km/s, 32 ps, 3.7%; branch 1 at q = (1/15, 0, 1/11), ×6, 15 cm⁻¹, 1.9 km/s, 27 ps, 2.5%; branch 2 at q = (0, 1/15, 2/11), ×6, 23 cm⁻¹, 2.2 km/s, 18 ps, 1.7%; branch 3 at q = (0, 1/15, 1/11), ×6, 26 cm⁻¹, 3.6 km/s, 5.2 ps, 1.7%; branch 2 at q = (1/15, 1/15, 0), ×6, 21 cm⁻¹, 2.0 km/s, 17 ps, 1.5%; branch 2 at q = (0, 1/15, 1/11), ×6, 15 cm⁻¹, 2.4 km/s, 8.3 ps, 1.1%. The modes nearest Γ also stand for the longer waves that the mesh misses, so their shares, and those of the lowest frequencies, depend on the mesh. The four-phonon rates are sampled at random, so the lifetime and share of a mode that is scattered mostly that way can be far off.", "It would be 32% higher without four-phonon scattering, the same with one isotope of each element, and the same by relaxation times. Tunnelling between modes gives 25% of it, or 0.16 W/(m K), which is left out of the shares of the heat above. Our own correction for the longest sound waves, which phono3py's mesh samples poorly, gives 6% of the conductivity. In grains of 100 nm, whose walls scatter every phonon, it is 0.59 W/(m K), or 91% as much. That includes 0.16 W/(m K) of tunnelling, which was calculated again with the walls' scattering added to the modes' widths. Of the heat in those grains, tunnelling aside, half is carried below 44 cm⁻¹ and nine tenths below 197, and the lowest three branches carry 72%. With tunnelling, the conductivity within such a grain is 0.61 W/(m K) along a, 0.61 along b and 0.53 along c. Tunnelling isn't calculated again for the mean values without four-phonon scattering and with one isotope of each element, but is held at 0.16 W/(m K).", "By the fitted force constants, the lowest optical mode at Γ is 68 cm⁻¹, moving the atoms mostly perpendicular to c, with 54% of its kinetic energy on Sb and 39% on Bi; and the lowest mode of the waves that double the cell, at M, is 21 cm⁻¹, moving the atoms mostly perpendicular to c, with 68% of its kinetic energy on Bi, 19% on Sb and 13% on Mg. Under 40 cm⁻¹ the fit can be off by tens of cm⁻¹, and can hide a weak instability. A mode can be low because its atoms are heavy, so these shares needn't show which atom is held most loosely.", "At 600 K its phonons are strongly damped. Heat then also shifts their frequencies, which is left out, and can change the value by a third or more.", "A separate calculation of its harmonic spectrum, by frozen waves, found no imaginary mode at its own wavevectors."]}, "run_times": {"this_property": ["Drawing of randomly displaced supercells: 1 s on 4 vCPUs (AMD EPYC).", "r²SCAN+rVV10 single point, 76 runs: from 6 s (30 atoms, 2×2×2 k-mesh) to 19 s (30 atoms, 3×3×3 k-mesh) on 16 vCPUs, summing to 11 min.", "r²SCAN+rVV10 single point, 94 runs: from 6 s (20 atoms, 2×2×2 k-mesh) to 18 s (25 atoms, 2×2×2 k-mesh) on 4 vCPUs (AMD EPYC), summing to 18 min.", "r²SCAN DFPT permittivity and Born charges with their ground state (5 atoms, 240 k-points, further k-points of its own for the field's response): 1.7 min on 4 vCPUs (Intel Xeon 6975P-C).", "phono3py and FourPhonon, phonon Boltzmann transport with three-phonon scattering and randomly sampled four-phonon processes, after a fit of force constants to given forces (5 atoms, 2,475 three-phonon q-points): 2.5 min on 16 vCPUs (Intel Xeon).", "Together these used 5.0 vCPU-hours."]}}